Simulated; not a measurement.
{"material": "Rh(001) on HfO₂(100) (polar orthorhombic hafnia structure)", "family": "metal films on oxides and halides", "design": {"metal": "Rh(001)", "substrate": "o-HfO2(100)"}, "interface": "Rh(001) on HfO₂(100) (polar orthorhombic hafnia structure)", "metal_structure": "fcc", "model": "A clean film on a clean face, at 0 K. It is strained to a common cell with at least six of its atoms to a layer, and never to a smaller one or a multiple of that, even where the two lattices match, so it usually meets the face at many different sites. The work of adhesion is the work to part them, or twice the metal's surface energy if that is less. The contact angle follows from it by the Young–Dupré equation.", "method": "r²SCAN+rVV10 with PAW at 450 eV, in the DFT code. The learned potential PET-MAD searched for the face's reconstruction and the film's placing, and DFT relaxed the lowest that it found, with the ceramic's lower half held and the film's outer layers rigid. There is no dipole correction. Each material's crystal and surface energy, and an insulator's band edges, were calculated once beforehand, and aren't among this design's timed runs.", "check_against_measurements": {"summary": "The work of adhesion was compared with published wetting, mostly read at second hand (Harding 1970, Ogino 1973, Li 1992, Gladkikh 2015, and others). Nearly all is of liquid drops, whose works were divided by 0.78, the median ratio of the liquids' measured tensions to the calculated surface energies. On 46 pairs, changes were 0.73 J/m² off, against 0.84 for predicting none, but changes of substrate alone were no better than predicting none, and Fe, Co and Ni on silica came out about 1 J/m² too low. So the least change is supported only for a change of metal. A single contact angle, fitted to all pairs, does better, at 0.60. Pairs that reacted in the laboratory were left out, though some are allowed here, such as Ti on MgO. The angle was not scored, and the height and the barrier are unchecked. Three pairs that were found later, on Y₂O₃ and BaTiO₃, were missed by 0.4 to 0.6 J/m², and leave those figures nearly as they are. Only 16 of the listed crystals were compared, so the rest are unchecked, as are films of Sb, Bi and compounds.", "properties": {"work of adhesion": {"bar": "missed, with an error in a change of 0.73 J/m² where at most 0.45 was allowed, and 73% of signs right where 80% were needed", "least_change_taken_as_resolved": "0.8 J/m²"}}, "failed": {"a work of adhesion's change between two substrates": "an error in a change of 0.68 J/m², against a bar of 0.45 and 0.60 for predicting no change"}}, "known_limit": "The work to part is the strained film's, while the metal's surface energy is the unstrained one. The contact angle, the cap on the work of adhesion and any interface energy therefore mix the two, and may be biased where the strain changes the film's area by over 5%, as it does in this cell. The size of that bias wasn't calculated.", "work_of_adhesion_J_per_m2": 1.88, "work_to_part_J_per_m2": 1.88, "work_to_part_before_sides_relax_J_per_m2": 2.3, "work_to_part_by_PET_MAD_J_per_m2": 1.14, "given_back_as_sides_relax_J_per_m2": {"film": 0.08, "ceramic": 0.34}, "contact_angle_degrees": 113, "metal_surface_energy_J_per_m2": 3.08, "ceramic_surface_energy_mean_of_both_faces_J_per_m2": 1.98, "first_layer_above_highest_ceramic_atom_angstrom": 1.56, "first_layer_to_nearest_ceramic_atom": {"Rh–O": {"least_angstrom": 1.93, "mean_angstrom": 2.26, "film_atoms": 13, "film_atoms_near_the_least": 10, "near_means_within_angstrom": 0.35}, "Rh–Hf": {"least_angstrom": 2.67, "mean_angstrom": 3.01, "film_atoms": 13, "film_atoms_near_the_least": 6, "near_means_within_angstrom": 0.35}}, "in_the_top_angstrom_of_a_cell_of_the_bare_face": "2 O and 1 Hf", "area_angstrom2": 101.3, "film_principal_strains": [0.0447, 0.0391], "angle_as_laid_between_film_shortest_in_plane_bond_and_face_shortest_repeat_degrees": 33.5, "k_mesh": [3, 3, 1], "electron_barrier_with_HSE06_edges_eV": 2.49, "ceramic_HSE06_gap_on_its_mesh_eV": 6.14, "barrier_range_over_the_middle_atoms_eV": 0.34, "barrier_definition": "The bulk's HSE06 conduction edge, lined up on the electrostatic potential at the slab's middle atoms, less the slab's r²SCAN+rVV10 Fermi level. The range is the span of those atoms' line-ups. That span is between single sites of a thin, relaxed slab, and isn't the mean's error. In 173 test designs the innermost atoms alone moved the mean by at most about 0.25 eV.", "bulk_HSE06_and_r2SCAN_edges_seconds_on_16_CPUs": 103, "crystals": ["HfO₂ is indexed in Pca21, with a = 5.230 Å, b = 5.018 Å, c = 5.045 Å, as DFT relaxed it. It started from the Materials Project's entry mp-685097, which PET-MAD relaxed first."], "structure_relaxed_by_PET_MAD": {"cell_angstrom": [[10.036, 0.0, 0.0], [0.0, 10.09, 0.0], [0.0, 0.0, 28.183]], "elements": ["O", "O", "O", "O", "O", "O", "O", "O", "Hf", "Hf", "Hf", "Hf", "Hf", "Hf", "Hf", "Hf", "O", "O", "O", "O", "O", "O", "O", "O", "O", "O", "O", "O", "O", "O", "O", "O", "Hf", "Hf", "Hf", "Hf", "Hf", "Hf", "Hf", "Hf", "O", "O", "O", "O", "O", "O", "O", "O", "O", "O", "O", "O", "O", "O", "O", "O", "Hf", "Hf", "Hf", "Hf", "Hf", "Hf", "Hf", "Hf", "O", "O", "O", "O", "O", "O", "O", "O", "O", "O", "O", "O", "O", "O", "O", "O", "Hf", "Hf", "Hf", "Hf", "Hf", "Hf", "Hf", "Hf", "O", "O", "O", "O", "O", "O", "O", "O", "Rh", "Rh", "Rh", "Rh", "Rh", "Rh", "Rh", "Rh", "Rh", "Rh", "Rh", "Rh", "Rh", "Rh", "Rh", "Rh", "Rh", "Rh", "Rh", "Rh", "Rh", "Rh", "Rh", "Rh", "Rh", "Rh", "Rh", "Rh", "Rh", "Rh", "Rh", "Rh", "Rh", "Rh", "Rh", "Rh", "Rh", "Rh", "Rh", "Rh", "Rh", "Rh", "Rh", "Rh", "Rh", "Rh", "Rh", "Rh", "Rh", "Rh", "Rh", "Rh"], "positions_angstrom": [[5.047, 1.264, 5.5], [5.047, 6.309, 5.5], [0.029, 1.264, 5.5], [0.029, 6.309, 5.5], [2.472, 3.974, 5.725], [2.472, 9.019, 5.725], [7.49, 3.974, 5.725], [7.49, 9.019, 5.725], [1.206, 2.541, 6.446], [1.206, 7.586, 6.446], [6.223, 2.541, 6.446], [6.223, 7.586, 6.446], [3.811, 5.145, 6.627], [3.811, 0.1, 6.627], [8.829, 5.145, 6.627], [8.829, 0.1, 6.627], [2.745, 1.667, 7.285], [2.745, 6.712, 7.285], [7.763, 1.667, 7.285], [7.763, 6.712, 7.285], [0.121, 3.818, 7.59], [0.121, 8.863, 7.59], [5.139, 3.818, 7.59], [5.139, 8.863, 7.59], [0.131, 1.307, 8.073], [0.131, 6.352, 8.073], [5.148, 1.307, 8.073], [5.148, 6.352, 8.073], [2.789, 4.288, 8.456], [2.789, 9.333, 8.456], [7.807, 4.288, 8.456], [7.807, 9.333, 8.456], [3.814, 2.564, 9.026], [3.814, 7.609, 9.026], [8.832, 2.564, 9.026], [8.832, 7.609, 9.026], [1.154, 5.08, 9.335], [1.154, 0.035, 9.335], [6.172, 5.08, 9.335], [6.172, 0.035, 9.335], [2.147, 1.83, 9.875], [2.147, 6.874, 9.875], [7.165, 1.83, 9.875], [7.165, 6.874, 9.875], [4.814, 3.781, 10.414], [4.814, 8.826, 10.414], [9.832, 3.781, 10.414], [9.832, 8.826, 10.414], [4.814, 1.258, 10.576], [4.814, 6.303, 10.576], [9.832, 1.258, 10.576], [9.832, 6.303, 10.576], [2.168, 4.324, 11.147], [2.168, 9.367, 11.114], [7.18, 4.309, 11.109], [7.172, 9.36, 11.091], [1.157, 2.541, 11.623], [1.161, 7.588, 11.616], [6.159, 2.553, 11.633], [6.173, 7.596, 11.623], [3.842, 5.078, 11.967], [3.836, 0.017, 11.949], [8.848, 5.054, 11.937], [8.828, 0.036, 11.927], [2.77, 1.753, 12.584], [2.795, 6.807, 12.576], [7.766, 1.74, 12.582], [7.79, 6.764, 12.52], [0.151, 3.801, 12.967], [0.126, 8.861, 12.899], [5.117, 3.784, 12.963], [5.129, 8.811, 12.961], [0.113, 1.28, 13.32], [0.124, 6.318, 13.323], [5.127, 1.25, 13.362], [5.157, 6.289, 13.435], [2.849, 4.298, 13.846], [2.819, 9.306, 13.745], [7.77, 4.211, 13.726], [7.715, 9.207, 13.651], [3.77, 2.562, 14.347], [3.821, 7.614, 14.332], [8.848, 2.616, 14.302], [8.788, 7.616, 14.216], [1.203, 5.11, 14.572], [1.196, 0.018, 14.495], [6.191, 4.978, 14.664], [6.214, 0.036, 14.558], [2.186, 1.65, 15.233], [2.202, 6.793, 15.2], [7.669, 1.282, 15.236], [7.524, 6.476, 15.256], [5.361, 3.271, 15.428], [4.959, 8.872, 15.553], [-0.03, 3.819, 15.543], [-0.027, 8.78, 15.34], [9.162, 12.855, 17.226], [10.727, 15.236, 17.236], [8.352, 6.656, 17.178], [9.916, 9.002, 17.291], [11.502, 11.304, 17.14], [13.026, 13.676, 17.271], [14.596, 16.009, 17.212], [12.274, 7.409, 17.178], [13.775, 9.774, 17.165], [15.265, 12.108, 17.12], [6.83, 14.467, 17.306], [16.119, 8.216, 17.216], [7.583, 10.602, 17.154], [7.275, 12.499, 18.993], [8.74, 14.847, 19.003], [6.42, 6.341, 18.999], [7.956, 8.668, 18.955], [9.613, 10.97, 18.969], [11.115, 13.263, 19.005], [12.62, 15.599, 18.995], [10.274, 7.037, 18.967], [11.903, 9.37, 18.953], [13.441, 11.682, 18.966], [14.927, 14.064, 19.008], [14.152, 7.846, 18.997], [15.733, 10.248, 18.943], [9.16, 12.892, 20.789], [10.704, 15.22, 20.789], [8.388, 6.682, 20.789], [9.932, 9.011, 20.789], [11.476, 11.339, 20.789], [13.02, 13.668, 20.789], [14.564, 15.996, 20.789], [12.248, 7.459, 20.789], [13.792, 9.787, 20.789], [15.336, 12.115, 20.789], [6.844, 14.444, 20.789], [16.108, 8.235, 20.789], [7.616, 10.563, 20.789], [7.23, 12.504, 22.683], [8.774, 14.832, 22.683], [6.458, 6.294, 22.683], [8.002, 8.623, 22.683], [9.546, 10.951, 22.683], [11.09, 13.28, 22.683], [12.634, 15.608, 22.683], [10.318, 7.07, 22.683], [11.862, 9.399, 22.683], [13.406, 11.727, 22.683], [14.95, 14.056, 22.683], [14.178, 7.847, 22.683], [15.722, 10.175, 22.683]]}, "structure_relaxed_by_DFT": {"cell_angstrom": [[10.036, 0.0, 0.0], [0.0, 10.09, 0.0], [0.0, 0.0, 28.183]], "elements": ["O", "O", "O", "O", "O", "O", "O", "O", "Hf", "Hf", "Hf", "Hf", "Hf", "Hf", "Hf", "Hf", "O", "O", "O", "O", "O", "O", "O", "O", "O", "O", "O", "O", "O", "O", "O", "O", "Hf", "Hf", "Hf", "Hf", "Hf", "Hf", "Hf", "Hf", "O", "O", "O", "O", "O", "O", "O", "O", "O", "O", "O", "O", "O", "O", "O", "O", "Hf", "Hf", "Hf", "Hf", "Hf", "Hf", "Hf", "Hf", "O", "O", "O", "O", "O", "O", "O", "O", "O", "O", "O", "O", "O", "O", "O", "O", "Hf", "Hf", "Hf", "Hf", "Hf", "Hf", "Hf", "Hf", "O", "O", "O", "O", "O", "O", "O", "O", "Rh", "Rh", "Rh", "Rh", "Rh", "Rh", "Rh", "Rh", "Rh", "Rh", "Rh", "Rh", "Rh", "Rh", "Rh", "Rh", "Rh", "Rh", "Rh", "Rh", "Rh", "Rh", "Rh", "Rh", "Rh", "Rh", "Rh", "Rh", "Rh", "Rh", "Rh", "Rh", "Rh", "Rh", "Rh", "Rh", "Rh", "Rh", "Rh", "Rh", "Rh", "Rh", "Rh", "Rh", "Rh", "Rh", "Rh", "Rh", "Rh", "Rh", "Rh", "Rh"], "positions_angstrom": [[5.047, 1.264, 5.5], [5.047, 6.309, 5.5], [0.029, 1.264, 5.5], [0.029, 6.309, 5.5], [2.472, 3.974, 5.725], [2.472, 9.019, 5.725], [7.49, 3.974, 5.725], [7.49, 9.019, 5.725], [1.206, 2.541, 6.446], [1.206, 7.586, 6.446], [6.223, 2.541, 6.446], [6.223, 7.586, 6.446], [3.811, 5.145, 6.627], [3.811, 0.1, 6.627], [8.829, 5.145, 6.627], [8.829, 0.1, 6.627], [2.745, 1.667, 7.285], [2.745, 6.712, 7.285], [7.763, 1.667, 7.285], [7.763, 6.712, 7.285], [0.121, 3.818, 7.59], [0.121, 8.863, 7.59], [5.139, 3.818, 7.59], [5.139, 8.863, 7.59], [0.131, 1.307, 8.073], [0.131, 6.352, 8.073], [5.148, 1.307, 8.073], [5.148, 6.352, 8.073], [2.789, 4.288, 8.456], [2.789, 9.333, 8.456], [7.807, 4.288, 8.456], [7.807, 9.333, 8.456], [3.814, 2.564, 9.026], [3.814, 7.609, 9.026], [8.832, 2.564, 9.026], [8.832, 7.609, 9.026], [1.154, 5.08, 9.335], [1.154, 0.035, 9.335], [6.172, 5.08, 9.335], [6.172, 0.035, 9.335], [2.147, 1.83, 9.875], [2.147, 6.874, 9.875], [7.165, 1.83, 9.875], [7.165, 6.874, 9.875], [4.814, 3.781, 10.414], [4.814, 8.826, 10.414], [9.832, 3.781, 10.414], [9.832, 8.826, 10.414], [4.814, 1.258, 10.576], [4.814, 6.303, 10.576], [9.832, 1.258, 10.576], [9.832, 6.303, 10.576], [2.166, 4.336, 11.128], [2.168, 9.39, 11.1], [7.171, 4.331, 11.094], [7.164, 9.386, 11.078], [1.159, 2.535, 11.646], [1.154, 7.589, 11.638], [6.156, 2.553, 11.651], [6.171, 7.595, 11.652], [3.84, 5.087, 11.971], [3.836, 0.025, 11.976], [8.843, 5.07, 11.955], [8.821, 0.046, 11.949], [2.785, 1.776, 12.587], [2.813, 6.835, 12.534], [7.792, 1.791, 12.545], [7.828, 6.814, 12.482], [0.191, 3.829, 12.957], [0.154, 8.89, 12.876], [5.155, 3.818, 12.955], [5.162, 8.842, 12.962], [0.115, 1.316, 13.292], [0.13, 6.331, 13.292], [5.152, 1.285, 13.342], [5.169, 6.331, 13.354], [2.911, 4.346, 13.833], [2.856, 9.327, 13.736], [7.821, 4.277, 13.712], [7.745, 9.231, 13.635], [3.849, 2.617, 14.393], [3.821, 7.603, 14.347], [8.856, 2.653, 14.305], [8.841, 7.654, 14.231], [1.224, 5.1, 14.531], [1.251, 0.096, 14.459], [6.2, 5.037, 14.611], [6.219, 0.04, 14.543], [2.178, 1.76, 15.178], [2.113, 6.863, 15.069], [7.662, 1.304, 15.172], [7.44, 6.591, 15.156], [5.54, 3.276, 15.407], [4.907, 8.924, 15.529], [-0.014, 3.83, 15.533], [-0.0, 8.889, 15.287], [9.108, 12.802, 17.124], [10.696, 15.226, 17.142], [8.349, 6.62, 17.038], [9.879, 8.965, 17.213], [11.448, 11.24, 17.055], [13.001, 13.649, 17.137], [14.553, 15.978, 17.074], [12.259, 7.368, 17.053], [13.706, 9.747, 17.047], [15.201, 12.02, 16.99], [6.796, 14.428, 17.159], [16.118, 8.154, 17.076], [7.551, 10.526, 17.06], [7.228, 12.459, 18.88], [8.687, 14.803, 18.883], [6.386, 6.287, 18.879], [7.92, 8.623, 18.863], [9.578, 10.941, 18.878], [11.067, 13.22, 18.896], [12.59, 15.563, 18.878], [10.234, 7.003, 18.864], [11.878, 9.32, 18.857], [13.412, 11.657, 18.865], [14.887, 14.022, 18.888], [14.13, 7.805, 18.884], [15.704, 10.18, 18.849], [9.125, 12.849, 20.687], [10.669, 15.178, 20.687], [8.353, 6.64, 20.687], [9.897, 8.968, 20.687], [11.441, 11.297, 20.687], [12.985, 13.625, 20.687], [14.529, 15.954, 20.687], [12.213, 7.416, 20.687], [13.757, 9.745, 20.687], [15.301, 12.073, 20.687], [6.809, 14.401, 20.687], [16.073, 8.192, 20.687], [7.581, 10.521, 20.687], [7.196, 12.461, 22.581], [8.739, 14.79, 22.581], [6.424, 6.252, 22.581], [7.967, 8.58, 22.581], [9.511, 10.909, 22.581], [11.055, 13.237, 22.581], [12.599, 15.566, 22.581], [10.283, 7.028, 22.581], [11.827, 9.356, 22.581], [13.371, 11.685, 22.581], [14.915, 14.013, 22.581], [14.143, 7.804, 22.581], [15.687, 10.133, 22.581]]}, "run_times": ["search of a film's placings with PET-MAD (148 atoms): 141 s on 16 vCPUs (AMD EPYC).", "r²SCAN+rVV10 relaxation of a slab, 5 runs (52 to 148 atoms): 38 to 1,089 s each on 16 vCPUs (AMD EPYC, Intel Xeon).", "r²SCAN+rVV10 levels of a slab (148 atoms): 304 s on 16 vCPUs (Intel Xeon)."]}